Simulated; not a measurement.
{"formula": "Sc6RuAs2", "space_group": "P-62m", "property": "plasma frequency and Fermi velocity", "method": {"name": "r²SCAN", "program": "The DFT code and BoltzTraP2 26.3.1", "known_error": "In our tests on 28 metals, its plasma frequencies missed the measured ones by 13% in the median and were mostly too high, most of all in the magnets Fe and FeSn, at 1.7 and 2.6 times the measured."}, "notes": ["BoltzTraP2 interpolated the bands from 501 irreducible k-points. The sums over the Fermi surface are at 300 K, without spin–orbit coupling. The plasma frequency is Drude's, unscreened. All electrons are taken to have one mean free path λ, which isn't calculated. Correlations that make electrons heavier are left out.", "These are the figures of the magnetic order that is given, and can change much with that order."], "caution": "The crystal's structure or ground state is in some doubt; see the notes after the results.", "values": {"plasma_frequency_eV": 1.67, "rms_fermi_velocity_1e5_m_per_s": 1.84, "resistivity_times_mean_free_path_1e-16_ohm_m2": 35.0, "lowest_plasma_frequency_eV": 1.37, "highest_plasma_frequency_eV": 2.15, "resistivity_times_mean_free_path_along_best_axis_1e-16_ohm_m2": 21.7, "resistivity_times_mean_free_path_along_worst_axis_1e-16_ohm_m2": 50.5, "spin_polarisation_of_current_percent": 40}, "structure": {"cell": {"a": 7.337, "c": 3.889}, "sites": [["Sc", "3f", 0.406, 0, 0], ["Sc", "3g", 0.7546, 0, 0.5], ["Ru", "1a", 0, 0, 0], ["As", "2d", "1/3", "2/3", 0.5]], "relaxed_in": "r²SCAN", "starting_structure": "a calculated one from the Open Quantum Materials Database"}, "ground_state": {"method": "r²SCAN", "program": "dft", "energy_above_hull_meV_per_atom": 18, "magnetic_order": "ferromagnetic", "kind_of_order_is_decided_in_this_method": false}, "notes_on_the_results": {"notes": ["The plasma frequency is 1.37 eV in the ab plane and 2.15 along c, with a root mean square of 1.67.", "The resistivity times λ is 50.5 × 10⁻¹⁶ Ω m² in the ab plane and 21.7 along c, with a harmonic mean of 35.0.", "The mean plasma frequency is 1.40 eV for the majority spin and 0.91 eV for the minority spin, which add in squares. In these sums the two spins have 0.47 and 0.16 states per eV and atom, with root-mean-square velocities of 1.79 and 1.98 × 10⁵ m/s. With one relaxation time, the current's spin polarisation is 40%, in favour of the majority spin.", "The remaining notes are on the crystal's structure and ground state.", "The magnetic order is undecided, since the lowest states are too close to rank with confidence. DFT often gives a metal weak moments that the real one lacks, so this one's may not be real.", "In its magnetic order, a distortion shifts atoms by up to 0.08 Å, which is averaged out in the structure that is given."]}, "run_times": {"this_property": ["r²SCAN single point with band energies, 5 runs (9 atoms, 624 k-points, spin-polarised): from 51 s (bands at 81 k-points) to 93 s (bands at 501 k-points) on 16 vCPUs (AMD EPYC), summing to 5.7 min.", "BoltzTraP2, band interpolation and Boltzmann transport, 3 runs (9 atoms, 15 bands): from 7 s (81 irreducible k-points) to 9 s (501 irreducible k-points) on 4 vCPUs (AMD EPYC), summing to 23 s.", "Together these used 92 vCPU-minutes."]}}